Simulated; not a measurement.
{"formula": "Ti6IrSn", "space_group": "Amm2", "property": "plasma frequency and Fermi velocity", "method": {"name": "r²SCAN", "program": "The DFT code and BoltzTraP2 26.3.1", "known_error": "In our tests on 28 metals, its plasma frequencies missed the measured ones by 13% in the median and were mostly too high, most of all in the magnets Fe and FeSn, at 1.7 and 2.6 times the measured."}, "notes": ["BoltzTraP2 interpolated the bands from 880 irreducible k-points. The sums over the Fermi surface are at 300 K, without spin–orbit coupling. The plasma frequency is Drude's, unscreened. All electrons are taken to have one mean free path λ, which isn't calculated. Correlations that make electrons heavier are left out.", "These are the figures of the magnetic order that is given, and can change much with that order.", "The remaining notes are on the crystal's structure and ground state.", "r²SCAN can give a metal moments that are too large, or that the real one lacks, and can choose the wrong order."], "caution": "The crystal's structure or ground state is in some doubt; see the notes after the results.", "structure": {"cell": {"a": 4.621, "b": 6.278, "c": 9.416}, "sites": [["Ti", "2a", 0, 0, 0], ["Ti", "2b", 0.5, 0, 0.2357], ["Ti", "4d", 0, 0.2482, 0.2361], ["Ti", "4e", 0.5, 0.2172, 0.5127], ["Ir", "2a", 0, 0, 0.4607], ["Sn", "2b", 0.5, 0, 0.7823]], "relaxed_in": "r²SCAN", "starting_structure": "a calculated one from the Alexandria database"}, "values": {"plasma_frequency_eV": 1.63, "rms_fermi_velocity_1e5_m_per_s": 1.45, "resistivity_times_mean_free_path_1e-16_ohm_m2": 29.5, "lowest_plasma_frequency_eV": 1.51, "highest_plasma_frequency_eV": 1.77, "resistivity_times_mean_free_path_along_best_axis_1e-16_ohm_m2": 24.0, "resistivity_times_mean_free_path_along_worst_axis_1e-16_ohm_m2": 36.3}, "ground_state": {"method": "r²SCAN", "program": "dft", "energy_above_hull_meV_per_atom": 87, "magnetic_order": "antiferromagnetic"}, "notes_on_the_results": {"notes": ["The plasma frequency is 1.77 eV along a, 1.61 along c and 1.51 along b, with a root mean square of 1.63. On their own k-mesh, these sums have 0.83 states per eV and atom at the Fermi level.", "The resistivity times λ is 24.0 × 10⁻¹⁶ Ω m² along a, 30.7 along b and 36.3 along c, with a harmonic mean of 29.5.", "The remaining notes are on the crystal's structure and ground state.", "Another structure of this formula, one from OQMD in space group Pm-3, lies 51 meV per atom below the crystal."]}, "run_times": {"this_property": ["r²SCAN single point with band energies, 8 runs (16 atoms, 336 k-points, spin-polarised): from 34 s (bands at 60 k-points) to 4.1 min (bands at 320 k-points) on 16 vCPUs, summing to 14 min.", "BoltzTraP2, band interpolation and Boltzmann transport, 4 runs (16 atoms): from 4 s (24 bands, 140 irreducible k-points) to 12 s (26 bands, 880 irreducible k-points) on 4 vCPUs (AMD EPYC), summing to 28 s.", "Together these used 3.8 vCPU-hours."]}}